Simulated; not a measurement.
{"formula": "Ba9Ge3N2", "space_group": "P-3m1", "property": "optical response and colour of a metal", "method": {"name": "r²SCAN", "program": "dft", "known_error": "In our tests on 21 metals, its reflectance near 633 nm missed the measured one by 4 percentage points in the median, but by 19 to 28 in copper, TiN and AuAl₂, and in an earlier test by 38 in VN."}, "notes": ["The spectrum is that of independent particles, without local fields or spin–orbit coupling. The free electrons' damping isn't calculated, but taken as 0.1 eV. The transitions between bands are smeared by 0.1 eV, and their lifetimes, which would smooth peaks and dips, are left out.", "A reflectance is a flat surface's at normal incidence, and the colour is that of its mirror reflection in daylight. They and ε are means over polarisations. The film is free-standing and has that mean ε, and the sunlight is AM1.5G. The sphere is far smaller than the wavelength, and a value for a range is a mean over photon energy. The dip is the lowest clear local minimum from 390 to 750 nm, and its place is only rough."], "caution": "Some of these results are doubtful; see the notes after them.", "structure": {"cell": {"a": 7.638, "c": 9.426}, "sites": [["Ba", "3e", 0.5, 0, 0], ["Ba", "6i", 0.1721, 0.8279, 0.3263], ["Ge", "1a", 0, 0, 0], ["Ge", "2d", "1/3", "2/3", 0.6651], ["N", "2d", "1/3", "2/3", 0.1857]], "relaxed_in": "r²SCAN", "starting_structure": "a guess, made by putting other elements into a known structure and scaling its cell"}, "values": {"unscreened_plasma_energy_of_free_electrons_eV": null, "polarisation_of_plasmon_and_onset": "none, as they are those of the mean ε", "lowest_plasmon_eV": null, "interband_onset_eV": null, "reflectance_percent": {"450 nm": 37, "550 nm": 51, "633 nm": 41, "650 nm": 41}, "permittivity_at_633_nm": {"ε1": 10, "ε2": 13}, "dip_in_reflectance": {"wavelength_nm": 460, "reflectance_percent": 37}, "interband_ε2": {"0.5 eV": 12, "0.75 eV": 12, "1 eV": 12, "1.25 eV": 11, "1.5 eV": 11, "2 eV": 14, "3 eV": 12, "5 eV": 4.5}, "colour_CIELAB": {"L*": 74, "a*": -7, "b*": 9, "C*": 12}, "sunlight_absorbed_by_an_opaque_piece_percent": 58, "daylight_through_a_10_nm_film_percent": 28, "width_of_hyperbolic_range_eV": 0.0, "absorption_of_a_small_sphere_in_water_um2_per_um3": {"400 to 700 nm": 16, "700 to 1350 nm": 4.7}, "mean_interband_ε2_from_800_to_2500_nm": 11}, "ground_state": {"method": "r²SCAN", "program": "dft", "energy_above_hull_meV_per_atom": 56, "magnetic_order": "none"}, "notes_on_the_results": {"notes": ["In this method it is a semimetal, whose few free carriers depend on how the Fermi level is smeared. Their plasma energy comes out about 0.8 eV, which is too rough to count as a value, and the plasmon gets none either.", "Up to 8 eV, the mean ε₂ of the transitions between bands has local peaks of 20 at 2.2 eV and 12 at 3.0 eV. It is already over 1 at 0.3 eV, the lowest energy that is looked at, so no onset is given.", "Between 0.5 and 5 eV, a small sphere of it in water absorbs with its most prominent peak at 4.04 eV, where its cross-section for each volume is 67 μm² per μm³ and ε is −0.94 + 5.0i for the polarisation that absorbs most. By 5 eV that cross-section has risen further, to 112. The sphere's plasmon needs ε₁ near −3.5 and a small ε₂.", "From 2.27 eV to 2.43 eV, ε₁ is negative for one polarisation and positive for another, and that is the widest of several such stretches. But to count as hyperbolic it has to be larger in size than ε₂ in both, and no such range is 0.05 eV wide. Within that stretch it comes nearest at 2.30 eV, where ε is −0.81 + 17i across c and 0.75 + 16i along c.", "The remaining notes are on the crystal's structure and ground state.", "The ground state's bands, in r²SCAN, touch or overlap only slightly, and that functional can close a real gap."]}, "run_times": {"this_property": ["r²SCAN single point with independent-particle optics (14 atoms, 144 k-points, 172 empty bands): 57 min on 16 vCPUs (AMD EPYC)."]}}